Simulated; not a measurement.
{"material": "amorphous SiO₂/largely crystalline HfO₂ with an oxide layer of Mo, at 3.6×10¹⁴ cations/cm²", "family": "thinner and thicker dipole layers between amorphous silica and largely crystalline hafnia", "design": {"dopant": "Mo", "codopant": null, "share": 50, "cations": 4}, "added_cations_1e14_per_cm2": {"Mo": 3.63}, "method": "Learned potentials made this structure. NEP89 quenched the two films, and PET-MAD relaxed them, and then, with every mass set to 25 u, melted the middle of the stack at 5000 K, held it at 3200 K for 4.5 ps, cooled it to 1400 K in 9 ps and then to 100 K, and relaxed it. r²SCAN at 500 eV (PAW, Γ point, dipole correction) then relaxed it for up to 12 steps, towards 0.12 eV/Å. Atoms tagged 0 stayed where the potentials put them, and those tagged 2 moved as one body. The undoped stacks' and crystalline oxides' values were calculated beforehand in the DFT code, with the same PAW files. A threshold shift is the vacuum step of a blank, which is the same stack with a layer of HfO₂, less this stack's. The blank's layer has as many cations as this one. What HSE06 adds to the blank is taken from a blank with eight. No cell was tested for whether bonds still join the silica to the hafnia.", "check_against_measurements": "At this dose the method failed its check. With La, Al and Y, mean shifts from the blank were 0.165 V off, where predicting no shift gives 0.166, though the three came out in the measured order. From the stack with no layer, which wasn't the check's zero, they were 0.05 V off. The measured values were interpolated or scaled from other doses, and the other elements and quantities are unchecked at this one. No measured shift was compared for Mo.", "limits": "There is no silicon channel, gate metal or fixed charge, and the layer was put at the interface by hand. The potentials have no explicit long-range electrostatics. PET-MAD's energies favour large dipoles more than r²SCAN's do, so it probably exaggerates differences between layers. The slab's free faces can set its gap. The melt's height is fixed by an assumed volume for each oxide, which the added thickness mostly repeats.", "note": "This is one small glass. Its step scatters from glass to glass by 0.6 to 1.2 V, depending on the layer, so only the mean of many is a prediction. A state's shares are as the DFT code divides it among the atoms, and another division would give other shares.", "zero_of_the_shifts": "The blank only adds HfO₂ to HfO₂, which should shift nothing, yet its vacuum step lies 0.21 ± 0.05 V from that of the stack with no layer, for an unknown cause. So the zero of these shifts is unsure by about that much, and those from the blank were mostly more negative than the measured ones. This layer's mean shift is negative from the blank and positive from the stack with no layer, so the calculation doesn't show which way it moves a threshold.", "r2SCAN": {"vacuum_step_hafnia_less_silica_eV": -2.558, "slab_gap_eV": 2.624, "highest_filled_state_shares": {"Si": 0.02, "O": 0.96, "Hf": 0.02, "Mo": 0.0}, "lowest_empty_state_shares": {"Si": 0.0, "O": 0.41, "Hf": 0.06, "Mo": 0.53}, "threshold_shift_V": 0.343, "largest_force_left_eV_per_angstrom": 0.159, "dopants": {"Mo": {"effective_coordination_number": 3.89, "oxygen_bond_angstrom": 1.791, "share_of_its_oxygens_on_Si": 0.18, "share_of_its_oxygens_on_Hf": 0.76}}, "Si_O_Si_bridges": 44, "oxygens_on_one_Si": 9, "O_O_bonds": 0}, "structure_from_the_learned_potentials": {"cell_angstrom": [10.5, 10.5, 29.0], "elements": "Si O Si Si Si O O Si O O Si O O O O O Si O Si O O O O Si O Si Si O O O O Si O O O Si Si Si O O O Si Si Si Si O Si O O O O O O Si O O Si O O O O O O O O O Si O O Si O O Hf Hf O O O O Hf O Hf O O O O O O O Hf O O O O Hf Hf O O O Hf Hf O O Hf Hf O O O Hf O O O O O O O Hf Hf O Hf O O O O O O O O Hf O Hf O Hf Hf O O Hf O Hf O Hf O Hf Hf O O O O O O Mo O O Mo O O Mo Mo O O O", "tags": "0001010000011000011101010110001101000011101101101010110000110100111010112122212111221112112122221221222122112211222122111122111212112112212211111111111111111111", "positions_angstrom": [[4.517, 4.554, 6.396], [3.075, 4.313, 7.089], [4.161, 9.939, 6.413], [6.503, 9.235, 12.27], [8.043, 7.101, 6.478], [4.214, 0.571, 10.426], [4.951, 3.144, 5.739], [3.866, 0.668, 8.894], [1.1, 3.578, 8.756], [8.564, 9.489, 8.844], [5.426, 1.963, 6.756], [7.51, 3.653, 12.012], [1.008, 5.092, 15.545], [9.339, 2.092, 8.484], [1.422, 2.11, 6.648], [8.844, 5.83, 5.882], [1.598, 0.598, 7.229], [5.342, 2.335, 11.945], [5.973, 3.691, 12.569], [5.244, 10.192, 12.618], [9.036, 8.365, 6.54], [3.741, 7.078, 11.761], [6.899, 2.22, 7.322], [9.244, 10.391, 12.998], [2.257, 0.732, 8.708], [5.25, 6.544, 11.437], [8.564, 9.339, 10.422], [7.51, 6.721, 7.976], [4.508, 1.939, 8.11], [8.569, 0.456, 6.587], [7.78, 8.956, 17.271], [2.225, 4.719, 14.581], [5.689, 4.797, 7.503], [3.093, 1.242, 12.714], [2.621, 10.382, 6.194], [6.006, 6.187, 8.275], [9.541, 4.578, 6.598], [8.461, 1.982, 7.103], [7.613, 2.081, 14.925], [5.67, 6.339, 9.861], [9.187, 7.896, 10.896], [9.264, 9.726, 7.377], [2.403, 6.953, 12.67], [2.854, 1.6, 14.282], [1.624, 3.633, 7.203], [5.326, 5.048, 12.009], [9.03, 3.18, 12.134], [5.227, 0.574, 5.941], [6.185, 7.634, 12.224], [0.638, 4.596, 6.338], [2.227, 7.829, 14.072], [5.017, 7.252, 7.554], [9.635, 3.914, 13.491], [4.493, 0.969, 11.952], [9.304, 4.631, 8.231], [4.519, 5.859, 5.405], [5.155, 7.275, 5.928], [0.322, 10.137, 7.422], [6.992, 9.524, 10.747], [2.18, 3.096, 14.414], [6.736, 7.377, 5.544], [10.298, 8.952, 13.184], [4.384, 8.617, 5.506], [4.37, 9.854, 8.052], [9.232, 1.682, 12.814], [9.779, 3.454, 10.724], [10.214, 7.672, 12.118], [8.979, 3.137, 6.081], [1.909, 0.416, 14.851], [10.008, 3.449, 9.116], [5.528, 3.793, 17.131], [7.756, 9.696, 13.217], [3.653, 2.825, 22.075], [2.102, 5.716, 19.698], [8.896, 1.414, 21.59], [3.655, 1.452, 23.549], [1.906, 3.942, 21.773], [5.729, 3.731, 14.143], [0.154, 2.828, 22.07], [6.041, 0.237, 16.112], [5.322, 6.95, 19.332], [3.841, 2.602, 19.97], [5.402, 1.414, 21.589], [3.651, 6.712, 23.52], [7.411, 5.984, 14.454], [0.18, 8.432, 19.829], [7.346, 3.042, 19.99], [1.908, 9.199, 21.761], [4.387, 0.638, 19.692], [9.097, 6.502, 18.385], [7.154, 4.273, 23.594], [5.502, 9.58, 18.727], [3.65, 4.27, 23.595], [0.156, 8.082, 22.041], [5.402, 5.42, 23.159], [8.902, 3.94, 21.778], [0.35, 9.344, 17.108], [3.659, 9.508, 23.579], [8.906, 0.158, 23.167], [0.913, 9.308, 15.128], [5.401, 3.94, 21.783], [0.156, 4.273, 23.588], [7.156, 8.079, 22.046], [5.446, 3.66, 19.04], [0.153, 6.712, 23.513], [5.399, 6.667, 21.567], [4.84, 7.044, 17.334], [8.816, 8.491, 18.99], [5.411, 9.197, 21.764], [1.906, 6.672, 21.563], [3.514, 5.495, 15.322], [4.068, 5.193, 19.399], [7.151, 1.454, 23.551], [0.158, 9.51, 23.579], [0.155, 1.454, 23.54], [8.694, 5.093, 19.788], [3.658, 8.08, 22.043], [7.151, 6.713, 23.522], [8.755, 1.811, 19.194], [6.639, 5.371, 19.343], [9.336, 3.803, 18.409], [2.782, 1.67, 17.612], [8.898, 6.669, 21.564], [7.16, 9.509, 23.585], [4.203, 1.628, 15.094], [2.756, 10.201, 19.214], [7.157, 7.87, 19.942], [1.905, 5.42, 23.152], [1.216, 7.379, 11.637], [7.151, 2.826, 22.076], [2.662, 8.536, 16.479], [9.444, 2.312, 14.904], [8.903, 5.42, 23.154], [0.213, 5.143, 20.146], [0.261, 2.14, 16.557], [5.408, 0.158, 23.168], [1.909, 1.416, 21.588], [5.834, 2.512, 15.667], [8.906, 9.197, 21.762], [1.909, 0.158, 23.165], [4.926, 7.957, 14.781], [1.709, 8.74, 18.445], [10.422, 5.342, 17.248], [1.604, 4.141, 18.132], [9.688, 6.416, 12.98], [2.195, 5.387, 13.108], [9.115, 4.297, 15.885], [3.425, 7.645, 19.85], [9.429, 10.376, 11.31], [9.049, 5.685, 14.576], [7.998, 1.414, 17.413], [9.693, 6.858, 15.776], [3.85, 7.26, 15.845], [9.814, 0.238, 14.585], [8.194, 10.4, 19.366], [1.287, 2.373, 17.967], [6.779, 10.421, 17.624], [0.319, 1.755, 19.415], [1.456, 6.663, 18.084], [5.683, 1.531, 18.508]]}, "structure_after_r2SCAN": {"cell_angstrom": [10.5, 10.5, 29.0], "elements": "Si O Si Si Si O O Si O O Si O O O O O Si O Si O O O O Si O Si Si O O O O Si O O O Si Si Si O O O Si Si Si Si O Si O O O O O O Si O O Si O O O O O O O O O Si O O Si O O Hf Hf O O O O Hf O Hf O O O O O O O Hf O O O O Hf Hf O O O Hf Hf O O Hf Hf O O O Hf O O O O O O O Hf Hf O Hf O O O O O O O O Hf O Hf O Hf Hf O O Hf O Hf O Hf O Hf Hf O O O O O O Mo O O Mo O O Mo Mo O O O", "tags": "0001010000011000011101010110001101000011101101101010110000110100111010112122212111221112112122221221222122112211222122111122111212112112212211111111111111111111", "positions_angstrom": [[4.517, 4.554, 6.396], [3.075, 4.313, 7.089], [4.161, 9.939, 6.413], [6.57, 9.145, 12.268], [8.043, 7.101, 6.478], [4.201, 0.434, 10.407], [4.951, 3.144, 5.739], [3.866, 0.668, 8.894], [1.1, 3.578, 8.756], [8.564, 9.489, 8.844], [5.426, 1.963, 6.756], [7.612, 3.516, 12.153], [1.247, 4.96, 15.423], [9.339, 2.092, 8.484], [1.422, 2.11, 6.648], [8.844, 5.83, 5.882], [1.598, 0.598, 7.229], [5.484, 2.234, 11.661], [6.016, 3.534, 12.481], [5.347, 10.148, 12.6], [9.036, 8.365, 6.54], [3.826, 6.955, 11.736], [6.899, 2.22, 7.322], [9.306, 10.264, 13.001], [2.257, 0.732, 8.708], [5.346, 6.456, 11.431], [8.619, 9.277, 10.404], [7.51, 6.721, 7.976], [4.508, 1.939, 8.11], [8.569, 0.456, 6.587], [8.071, 8.756, 16.83], [2.426, 4.552, 14.43], [5.689, 4.797, 7.503], [3.265, 1.208, 12.702], [2.621, 10.382, 6.194], [6.006, 6.187, 8.275], [9.541, 4.578, 6.598], [8.461, 1.982, 7.103], [7.615, 2.207, 14.765], [5.709, 6.307, 9.856], [9.263, 7.826, 10.814], [9.264, 9.726, 7.377], [2.464, 6.769, 12.568], [2.941, 1.388, 14.272], [1.624, 3.633, 7.203], [5.487, 4.961, 11.978], [9.14, 3.056, 12.184], [5.227, 0.574, 5.941], [6.259, 7.548, 12.228], [0.638, 4.596, 6.338], [2.311, 7.608, 14.001], [5.017, 7.252, 7.554], [9.808, 3.759, 13.523], [4.607, 0.897, 11.874], [9.304, 4.631, 8.231], [4.519, 5.859, 5.405], [5.155, 7.275, 5.928], [0.322, 10.137, 7.422], [7.053, 9.442, 10.755], [2.389, 2.935, 14.42], [6.736, 7.377, 5.544], [10.362, 8.792, 13.132], [4.384, 8.617, 5.506], [4.37, 9.854, 8.052], [9.357, 1.548, 12.875], [9.804, 3.381, 10.738], [10.27, 7.528, 12.032], [8.979, 3.137, 6.081], [1.886, 0.213, 14.663], [10.008, 3.449, 9.116], [5.645, 3.819, 16.833], [7.824, 9.567, 13.221], [3.937, 2.546, 21.754], [2.504, 5.546, 19.382], [9.18, 1.135, 21.269], [3.939, 1.174, 23.229], [2.19, 3.664, 21.452], [5.453, 3.394, 13.972], [0.438, 2.549, 21.75], [6.396, 0.044, 15.662], [5.662, 6.727, 19.011], [4.156, 2.407, 19.657], [5.686, 1.135, 21.268], [3.935, 6.434, 23.2], [7.623, 5.843, 14.503], [0.482, 8.138, 19.58], [7.473, 2.61, 19.676], [2.192, 8.921, 21.44], [4.693, 0.488, 19.186], [9.368, 6.369, 18.013], [7.438, 3.994, 23.273], [5.875, 9.493, 18.326], [3.934, 3.992, 23.275], [0.44, 7.804, 21.721], [5.686, 5.142, 22.838], [9.186, 3.661, 21.458], [0.371, 9.099, 17.137], [3.943, 9.23, 23.259], [9.19, -0.121, 22.846], [0.909, 9.082, 15.045], [5.685, 3.662, 21.463], [0.44, 3.994, 23.267], [7.44, 7.8, 21.725], [5.728, 3.468, 18.709], [0.437, 6.434, 23.192], [5.683, 6.389, 21.246], [4.916, 6.968, 17.098], [9.247, 8.399, 18.519], [5.695, 8.918, 21.444], [2.19, 6.394, 21.242], [3.715, 5.433, 15.053], [4.422, 4.985, 19.142], [7.435, 1.176, 23.23], [0.442, 9.232, 23.259], [0.439, 1.175, 23.22], [8.964, 5.11, 19.494], [3.942, 7.801, 21.722], [7.435, 6.434, 23.201], [9.029, 1.651, 18.901], [6.962, 5.12, 19.022], [9.541, 3.611, 18.279], [3.006, 1.241, 17.619], [9.182, 6.39, 21.243], [7.444, 9.231, 23.264], [4.185, 1.274, 15.242], [3.153, 9.853, 19.119], [7.509, 7.621, 19.571], [2.189, 5.142, 22.831], [1.284, 7.248, 11.565], [7.435, 2.548, 21.756], [2.74, 8.533, 16.274], [9.442, 2.146, 14.981], [9.187, 5.142, 22.833], [0.533, 5.098, 19.579], [0.517, 1.906, 16.558], [5.692, -0.12, 22.848], [2.193, 1.138, 21.267], [5.814, 2.319, 15.578], [9.19, 8.919, 21.441], [2.193, -0.12, 22.845], [5.024, 7.94, 14.602], [2.025, 8.519, 18.253], [10.784, 5.131, 17.155], [2.034, 3.901, 17.889], [9.74, 6.221, 12.81], [2.27, 5.184, 12.947], [9.378, 4.213, 15.865], [3.724, 7.384, 19.565], [9.484, 10.289, 11.321], [9.274, 5.57, 14.513], [8.426, 1.226, 17.011], [10.057, 6.874, 15.472], [3.918, 7.202, 15.597], [9.805, 0.034, 14.626], [8.498, 10.209, 18.975], [1.6, 2.163, 17.902], [7.149, 10.238, 17.159], [0.581, 1.741, 19.384], [1.882, 6.492, 17.753], [5.866, 1.455, 17.843]]}, "run_times": ["melt and quench of 2 cells with the learned potential PET-MAD, 64 runs (160 atoms): 2,015 to 5,347 s each on 4 vCPUs (AMD EPYC, Intel Xeon).", "r²SCAN relaxation, 128 runs (160 atoms): 120 to 696 s each on 16 vCPUs (AMD EPYC, Intel Xeon).", "HSE06 single point, 4 runs (160 atoms): 704 to 788 s each on 16 vCPUs (AMD EPYC, Intel Xeon)."]}